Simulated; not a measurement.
{"formula": "Pb3Bi2S6", "space_group": "C2/m", "property": "orbital make-up of the electronic states", "method": {"name": "r²SCAN+rVV10, with Löwdin's projections of the states", "program": "our DFT code", "known_error": "In our tests on 61 crystals, our DFT code and VASP agreed within 0.05 eV on a centre and 1 point on a share nine times in ten, but another choice of orbitals often changes a share by 10 to 60% of itself, and typically moves a centre by 0.1 eV, or by 0.3 for an early metal's d and 0.7 for a metal's p."}, "notes": ["Our DFT code projects the states on free atoms' orbitals, made orthogonal by Löwdin's method, and our own script averages over energy, so counts and shares are approximate.", "A shell's centre is the mean energy of the middle 80% of its filled states, over all its element's atoms, and its marks are the means around their 10% and 90% points. Its count includes its share of the bonds, so a formally empty shell has one too.", "Energies are from the valence-band top, and states are counted down to −17 eV. A shell may have gaps between its marks, so its centre is a mean and needn't be a level. Weight in a distant band can pull a mark far out, and the centre too.", "The shares of the highest filled and the lowest empty state are means over any states that are degenerate with them. Those within 0.3 eV can differ, since a flatter band nearby can outweigh that state.", "The rest of the states lies in shells that aren't named, such as most elements' outer s, or in no orbital, as between the atoms.", "These states are calculated without spin–orbit coupling, which would split Bi 6p and Pb 6p, and could mix or swap the make-up of the band edges.", "The remaining notes are on the crystal's structure and ground state.", "The ground state's two gaps alone don't show whether spin–orbit coupling has inverted the bands.", "Without spin–orbit coupling, the gap in r²SCAN+rVV10 of a compound of Pb, Bi or Po can be far wider than the real one, as it is in PbTe and Bi₂Te₃.", "With spin–orbit coupling a gap in r²SCAN+rVV10 is usually too narrow, unless the bands are inverted, so it needn't be nearer the real one than the gap without."], "values": {"filled_shells": {"Pb 6s": {"electrons_per_atom": 1.9, "centre_eV": -7.07, "lower_mark_eV": -9.7, "upper_mark_eV": -1.3}, "Pb 6p": {"electrons_per_atom": 1.5, "centre_eV": null, "lower_mark_eV": null, "upper_mark_eV": -1.5}, "Bi 6s": {"electrons_per_atom": 2.0, "centre_eV": -10.27, "lower_mark_eV": -13.8, "upper_mark_eV": -3.1}, "Bi 6p": {"electrons_per_atom": 2.2, "centre_eV": null, "lower_mark_eV": null, "upper_mark_eV": -2.1}, "S 3p": {"electrons_per_atom": 4.7, "centre_eV": -2.47, "lower_mark_eV": -5.4, "upper_mark_eV": -0.8}}, "shares_within_0.3_eV_of_the_valence_band_top_percent": {"S 3p": 73, "Pb 6s": 17, "Pb 6p": 3, "Bi 6p": 2, "Bi 6s": 2, "the rest": 3}, "shares_within_0.3_eV_of_the_conduction_band_bottom_percent": {"Bi 6p": 56, "Pb 6p": 13, "S 3p": 9, "Pb 6s": 1, "Bi 6s": 1, "the rest": 20}, "shares_of_the_highest_filled_state_percent": {"S 3p": 72, "Pb 6s": 19, "Pb 6p": 2, "Bi 6p": 2, "Bi 6s": 1, "the rest": 3}, "shares_of_the_lowest_empty_state_percent": {"Bi 6p": 58, "Pb 6p": 15, "S 3p": 3, "Pb 6s": 1, "Bi 6s": 1, "the rest": 23}}, "structure": {"cell": {"a": 13.523, "b": 4.074, "c": 20.939, "beta": 92.71}, "sites": [["Pb", "4i", 0.0775, 0, 0.3643], ["Pb", "4i", 0.1742, 0, 0.7639], ["Pb", "4i", 0.3643, 0, 0.0456], ["Bi", "4i", 0.0959, 0, 0.1352], ["Bi", "4i", 0.3589, 0, 0.4506], ["S", "2a", 0, 0, 0], ["S", "2c", 0, 0, 0.5], ["S", "4i", 0.1829, 0, 0.2504], ["S", "4i", 0.266, 0, 0.8977], ["S", "4i", 0.2697, 0, 0.5822], ["S", "4i", 0.4356, 0, 0.3358], ["S", "4i", 0.464, 0, 0.1637]], "relaxed_in": "r²SCAN+rVV10", "starting_structure": "a calculated one from the Materials Project"}, "ground_state": {"method": "r²SCAN+rVV10", "program": "our DFT code", "energy_above_hull_meV_per_atom": 4, "magnetic_order": "none"}, "notes_on_the_results": {"notes": ["Part of Pb 6p lies far down, among the s bands, which pull its lower mark down to −12.8 eV, and can pull its centre too, which comes out at −4.26 eV, so neither is given as a value.", "Part of Bi 6p lies far down, among the s bands, which pull its lower mark down to −12.3 eV, and can pull its centre too, which comes out at −4.56 eV, so neither is given as a value."]}, "run_times": {"this_property": ["Our DFT code, r²SCAN+rVV10 single point with density of states (22 atoms, 192 k-points, 588-point k-mesh for the density of states): 92 s on 16 vCPUs (AMD EPYC)."]}}